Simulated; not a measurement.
{"material": "amorphous Hf₇₇Si₂₃ oxynitride with 29% N", "nominal_atomic_percent": {"Hf": 28.03, "N": 18.44, "O": 45.15, "Si": 8.37}, "how_its_cells_were_made": "The learned potential PET-MAD-S 1.6 cooled 6 melts of about 98 atoms (starting temperature 4400 to 4500 K) at 97 to 99 K/ps, with its pressure corrected to DFT's, to 45% of their starting temperature, and then to 300 K in a few ps. VASP, in r²SCAN+rVV10 without spin, then relaxed each glass's atoms and volume at 0 K. Springs kept the hot anions from pairing. So fast a quench leaves more disorder than a real glass has, and the composition may really crystallise or unmix.", "cell": "Number 4 of 6. One cell's values scatter about the glass's.", "atoms_in_the_cell": {"Hf": 28, "N": 18, "O": 45, "Si": 8}, "structure": {"method": "A learned potential's quench, last relaxed in r²SCAN+rVV10 by our DFT code.", "cubic_cell_side_angstrom": 10.71, "positions_angstrom": {"Hf": [[1.7, 3.21, 10.04], [7.81, 6.19, 3.78], [9.42, 3.6, 1.6], [4.17, 7.24, 2.63], [4.82, 2.32, 0.14], [5.54, 6.72, 6.28], [9.49, 10.61, 3.48], [0.52, 6.48, 2.74], [4.88, 7.7, 9.36], [4.55, 2.11, 5.22], [1.73, 0.01, 5.08], [6.88, 2.33, 3.23], [7.76, 8.07, 1.01], [10.47, 3.12, 4.49], [4.13, 10.21, 7.24], [10.23, 6.11, 10.37], [7.2, 0.85, 6.6], [1.57, 1.16, 1.77], [1.05, 8.82, 7.88], [7.53, 5.36, 9.09], [2.68, 5.05, 5.08], [6.37, 5.0, 1.15], [0.36, 4.6, 7.38], [10.64, 10.27, 10.43], [6.45, 9.55, 4.1], [4.97, 3.64, 8.04], [8.62, 8.34, 8.16], [2.07, 8.03, 0.32]], "N": [[4.46, 5.78, 8.11], [0.16, 10.62, 8.32], [2.7, 0.34, 3.32], [6.73, 2.64, 5.24], [5.42, 0.93, 3.5], [0.26, 8.25, 9.79], [4.19, 9.83, 9.27], [10.2, 8.0, 6.8], [6.98, 4.0, 7.64], [8.31, 4.77, 0.27], [2.4, 9.37, 6.47], [6.32, 0.88, 10.28], [6.62, 6.82, 2.26], [2.9, 2.92, 1.15], [1.15, 3.79, 5.63], [7.61, 10.15, 8.14], [4.82, 9.11, 2.95], [1.62, 5.01, 9.01]], "O": [[7.2, 7.01, 7.67], [7.54, 4.32, 2.85], [5.75, 3.92, 10.0], [10.45, 0.09, 1.79], [4.32, 0.3, 1.04], [7.98, 0.1, 4.86], [2.06, 5.02, 3.05], [6.76, 7.76, 4.93], [3.08, 1.12, 6.1], [2.7, 7.53, 8.93], [9.55, 5.44, 8.46], [6.85, 5.31, 5.33], [9.11, 4.09, 5.75], [0.15, 9.31, 4.43], [8.0, 9.4, 2.65], [2.01, 6.03, 6.81], [8.58, 9.83, 10.62], [4.09, 3.91, 6.2], [0.29, 2.76, 8.32], [3.56, 2.67, 9.24], [9.06, 1.35, 9.61], [1.18, 6.29, 0.81], [2.23, 7.76, 2.45], [9.47, 7.24, 4.17], [4.92, 8.3, 7.27], [1.75, 9.94, 0.68], [3.99, 7.5, 0.51], [8.5, 7.29, 9.88], [6.21, 6.4, 10.29], [3.74, 3.44, 3.81], [4.2, 6.49, 4.67], [9.57, 7.09, 1.53], [0.46, 2.61, 2.59], [9.02, 1.65, 6.99], [0.01, 1.11, 4.74], [5.32, 1.64, 7.28], [0.1, 4.09, 0.29], [6.1, 8.94, 0.06], [1.1, 6.82, 4.69], [8.73, 1.86, 2.73], [4.33, 5.2, 1.88], [0.94, 1.44, 10.54], [10.0, 4.81, 3.12], [5.64, 10.35, 5.82], [5.78, 3.05, 1.7]], "Si": [[3.25, 4.06, 2.36], [4.25, 10.68, 2.73], [2.78, 6.0, 8.26], [7.48, 3.95, 6.05], [5.22, 10.29, 10.49], [10.05, 1.41, 8.21], [7.78, 0.25, 9.66], [10.61, 7.85, 5.18]]}}, "density": {"method": "The volume that VASP's r²SCAN+rVV10 gave after the learned potential's quench.", "known_error": "It was 4% from the measured density (root mean square) in 45 oxide glasses and dense films.", "g_per_cm3": 8.37}, "thermal_conductivity": {"method": "Calculated by the harmonic theory of Allen and Feldman, in r²SCAN+rVV10 without spin, by our plane-wave PAW DFT code. That relaxed the cell's atoms again at its volume, to 0.003 eV/Å, and found its force constants by perturbation theory, at 500 eV and Γ. They were interpolated to 4×4×4 wavevectors, with the long-ranged forces of the Born charges. A mode's diffusivity sums its couplings to the others by the heat flux, and we gave that sum's delta function a Gaussian's standard deviation of 1.3 meV, which is four spacings of the lower half of the modes. The modes have Bose–Einstein statistics, and the structure is frozen at every temperature. Anharmonicity, the long free paths of sound waves, any electrons' heat and a film's interfaces are left out.", "known_error": "It usually reads low, and it failed its check on films. For about 55 bulk oxide glasses at room temperature, it gave a median 0.8 of the measured value, and 0.65 to 1.1 for eight in ten. About a quarter of those were measured as diffusivities, which we multiplied by our own heat capacities. For 19 oxide and nitride films the median was 0.8 too, but that range was 0.5 to 1.6, and it predicted the changes between one laboratory's films no better than assuming none. In–Zn and In–Ga–Zn oxides read 0.45 to 0.75, and no oxide of Hf or Zr could be checked. Other temperatures are nearly unchecked, and the cold values can be much lower still, as Si₃N₄'s was at 100 K.", "at_300_k_w_per_m_k": 0.728, "along_x_y_and_z_at_300_k_w_per_m_k": [0.737, 0.655, 0.794], "by_temperature_w_per_m_k": {"100 K": 0.354, "150 K": 0.487, "200 K": 0.591, "250 K": 0.67, "300 K": 0.728, "400 K": 0.805, "500 K": 0.85, "600 K": 0.877}}, "dielectric_response": {"method": "Perturbation theory in r²SCAN+rVV10 by our DFT code, on a shifted 2×2×2 mesh, with the ions' part from the harmonic modes at Γ. One soft mode can dominate that part in a cell.", "known_error": "These weren't themselves checked against measurements. In 356 oxide cells both constants were a median 2% above those of a method in VASP, whose static constant erred by about 25% against measured oxides. That one was 1.6 to 1.8 times too high for five of nine films with much La or Zr, and only 0.4 to 0.6 of the four highest measured constants, those of Nb₂O₅, SrTa₂O₆, LaLuO₃ and a bismuth borate.", "electronic_dielectric_constant": 4.7, "static_dielectric_constant": 18.2, "mean_born_charges_e": {"Hf": 4.91, "N": -2.93, "O": -2.51, "Si": 3.54}}, "run_times": ["r²SCAN+rVV10 relaxation, perturbation theory with a field and Allen–Feldman sums in our DFT code (99 atoms): 870 s on 16 vCPUs (AMD EPYC)."]}